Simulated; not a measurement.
{"formula": "Fe5Ni4Cu", "space_group": "P-1", "property": "magnetic ground state among collinear orders", "method": {"name": "r²SCAN", "program": "dft", "known_error": "On metals of V to Ni other than oxides and halides in our tests, it told rightly whether a magnet has a net moment or is an antiferromagnet in 82 of 96, made strong magnets' net moments 14% too large on average, and gave moments to 13 of 22 that have no magnetic order. Its competing phases and elements may have used any of our builds. Put on one zero, their energies agreed within 0.13 meV per atom in nine of ten, but about one magnetic run in fifty ended in another state."}, "notes": ["The moments are spins alone, and a site's is that within a sphere whose radius is about 0.4 of its atom's shortest bond.", "A label such as Fe1 counts that element's sites, in the structure's order.", "Moments that are too large can reverse the polarisation's sign, as they do in iron.", "r²SCAN puts the magnetic metals Cr, Fe and Co too low in energy beside many of their compounds, so one that has been made can seem unstable, most of all where that element is among its competing phases.", "In our tests r²SCAN made most magnetic metals' net moments too large, a few by over half. A weak moment can be several times too large, and even a large one may not be real."], "caution": "Some of these results are doubtful; see the notes after them.", "values": {"magnetic_order": "ferromagnetic", "kind_of_order_is_decided_in_this_method": true, "net_moment_μB_per_formula_unit": 17.22, "magnetisation_T": 1.77, "site_moments_μB": {"Fe1": 2.88, "Fe2": 2.99, "Fe3": 3.01, "Ni1": 0.79, "Ni2": 0.76, "Cu": 0.08}, "spin_polarisation_at_fermi_level_percent": -58, "list_of_orders": [{"order": "parallel spins", "energy_meV_per_magnetic_atom": 0}, {"order": "spins opposed in none of the Fe2–Fe2 pairs at 2.49 Å, none of the Fe1–Fe3 pairs at 2.51 Å, none of the Fe1–Fe2 pairs at 2.51 Å and all of the Fe2–Fe3 pairs at 2.58 Å", "energy_meV_per_magnetic_atom": 87}, {"order": "spins opposed in all of the Fe2–Fe2 pairs at 2.49 Å, none of the Fe1–Fe3 pairs at 2.51 Å, none of the Fe1–Fe2 pairs at 2.51 Å and none of the Fe2–Fe3 pairs at 2.58 Å", "energy_meV_per_magnetic_atom": 88}]}, "structure": {"cell": {"a": 4.307, "b": 5.054, "c": 5.684, "alpha": 75.97, "beta": 75.12, "gamma": 75.05}, "sites": [["Fe", "1a", 0, 0, 0], ["Fe", "2i", 0.1987, 0.3103, 0.6023], ["Fe", "2i", 0.3962, 0.1021, 0.2037], ["Ni", "2i", 0.2, 0.8054, 0.5956], ["Ni", "2i", 0.4047, 0.5975, 0.1982], ["Cu", "1c", 0, 0.5, 0]], "relaxed_in": "r²SCAN", "starting_structure": "a calculated one from the Alexandria database"}, "ground_state": {"method": "r²SCAN", "program": "dft", "energy_above_hull_meV_per_atom": 68}, "notes_on_the_results": {"notes": ["By their coarse meshes of k-points, the list's energies can be several meV off.", "The polarisation is averaged over about 0.1 eV, and is negative since it favours the minority spin.", "This is the lowest state found from 36 collinear starts. The list's distances and energies, per Fe or Ni atom, are from rougher runs with fewer k-points, on the structure relaxed from parallel spins. One opposed order ends in a cell of another shape, which differs from this one by a strain of up to 20%, and lies 48 meV per Fe or Ni atom above this state. That isn't a coupling of the spins. The list leaves out further states, from +92 up."]}}